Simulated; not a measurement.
{"material": "A free film of polar orthorhombic (Pca2₁) ZrO2 with (111) faces, 4 layers of cations thick, in a 1×2 cell, at its crystal's own lattice, with 1 × (O²⁻ added on the polarisation's positive face and O²⁻ taken off on its negative one) in the cell", "series": ["A free film of polar orthorhombic (Pca2₁) ZrO2 with (111) faces, in a 1×2 cell, at its crystal's own lattice, with 1 × (O²⁻ added on the polarisation's positive face and O²⁻ taken off on its negative one) in the cell. What changes is the thickness.", "A free film of a compound in the phase polar orthorhombic (Pca2₁) with (111) faces, 4 layers of cations thick, in a 1×2 cell, at its crystal's own lattice, with 1 × (O²⁻ added on the polarisation's positive face and O²⁻ taken off on its negative one) in the cell. What changes is the compound."], "method": "Plane-wave PAW DFT in VASP 6.6.1, with static nuclei and a 600 eV cutoff, on a neutral periodic film of Zr32O64 with 14 Å of vacuum and a dipole correction. It was cut from the crystal's r²SCAN+rVV10 structure (indexed on a cell of 5.273, 5.062 and 5.085 Å at 90.0°, 90.0° and 90.0°), with a face of 7.175 × 14.619 Å at 60.8°. Energies are on a 1×1 k-mesh that is shifted off Γ. Levels are on a 2×1 one with Γ, which can miss a band's edge, and so are HSE06's energies, as differences from r²SCAN+rVV10's. One-shot HSE06 is HSE06's energy and levels on r²SCAN+rVV10's orbitals, without self-consistency. There is no vibrational energy, substrate or electrode. The learned potential PET-MAD, with an electrostatic term of ours, relaxed 738 arrangements of a face on 1 cut of the crystal, with the inside held, and then 30 whole films. It also relaxed 7 starts made from the forms that like films take at another thickness or strain, in a smaller cell or in a like compound. With steps from PET-MAD, r²SCAN+rVV10 relaxed 6 structures, and this is the lowest that keeps the phase. The others ended +0.08, +0.16, +0.17, +0.40 and +0.40 eV from it. No larger cell was searched, and no other phase unless this film or a like one fell into it. Its cations were cut only as they can be in the face's smallest cell. Every atom was free, with no symmetry. The other functionals' values are single points on that structure and on its crystal's. By our own marks, a film keeps its phase if at most a twentieth of its middle layers' bonds break, as few are new, and as vectors they lie within 0.35 Å of the crystal's on average. A bond that moves by over 1.2 Å counts as broken.", "known_errors": ["We have no measured energy for this sort of ending.", "The crystals' ionisation energies in HSE06, one-shot or self-consistent, against 9 from photoemission on oxides and GaN: 7% off on average (our mark is 10%), and 3 are too large in size; the changes between them are 71% off (mark 50%), and 24 of 27 go the right way. This missed our marks.", "A search with twice the effort, from another seed, found a lower form, by over 0.02 J/m², in 3 of 34 films with an ending or moved ions that keep their phase. The largest gain was 0.09 J/m², or 8% of their mean surface energy.", "The records give the forms so found, but a film with no such start may have missed as much.", "In PBEsol, Quantum ESPRESSO's energies for each area differ from VASP's by 1.1% on average, in 82 of our bare films.", "On average over the 319 of our bare ZrO2 films that had both, one-shot HSE06 differs from self-consistent HSE06 by 0.2% in the energy for each area, +0.05 eV (+0.6%) in the ionisation energy and +0.12 eV (+2.4%) in the gap."], "thickness_at_the_crystal's_density_nm": 1.19, "r²SCAN+rVV10_phase": "Of the 162 bonds that its middle has as cut, it has broken 1, and it has made 2 new. As vectors they lie 0.19 Å from the crystal's. The coordination there is 6.8. So it keeps its phase.", "energies": {"about": "The film's energy over that of its crystal, for the area of its two faces, so it's their mean.", "surface_energy_J_per_m2": {"r²SCAN+rVV10": 1.517, "r²SCAN": 1.284, "PBEsol": 1.223, "LDA": 1.463, "one-shot HSE06": 1.19, "spread_as_percent_of_the_main_value": 22}, "the_compound's_usual_phase": "monoclinic (P2₁/c)", "the_film's_energy_over_that_phase's_crystal_meV_per_cation": {"r²SCAN+rVV10": 576.2, "r²SCAN": 508.4, "PBEsol": 488.9, "LDA": 562.3, "one-shot HSE06": 487.4}, "its_own_crystal's_part_of_that_meV_per_cation": {"r²SCAN+rVV10": 34.8, "r²SCAN": 50.0, "PBEsol": 52.3, "LDA": 40.1, "one-shot HSE06": 62.4}, "energy_of_the_change_from_the_bare_film_eV": {"for": "each pair of charges", "r²SCAN+rVV10": -0.455, "r²SCAN": -0.403, "PBEsol": -0.441, "LDA": -0.468, "one-shot HSE06": -0.326, "methods_agree_on_the_sign": "yes"}}, "r²SCAN+rVV10_stress": {"about": "The film's stress beyond its crystal's, as the mean of its two faces. It's positive where a face would shrink, and x is along the cell's first axis.", "surface_stress_N_per_m": {"xx": 3.89, "yy": 2.53, "xy": 0.05}}, "r²SCAN+rVV10_polarisation": {"the_crystal's_bound_charge_by_formal_charges": "1.82 e on each face of the cell (32 μC/cm²), positive on the bottom", "opposite_charge_of_the_moved_ions_e": 2, "cations'_mean_shift_against_the_anions_along_x_y_and_the_normal_A": {"in_the_crystal": [0.205, -0.115, -0.169], "in_the_film's_middle": [0.206, -0.121, -0.192]}, "about_that_shift": "The film's is the crystal's, plus the mean change in each middle cation's offset from the centre of the 8 anions that are its nearest in the unstrained crystal.", "that_shift_in_the_middle_along_the_crystal's_as_percent_of_it": 106}, "levels_eV": {"the_top's_vacuum_over_the_bottom's": {"r²SCAN+rVV10": -0.23, "r²SCAN": -0.23, "PBEsol": -0.21, "LDA": -0.21}, "about_the_edges": "Against the vacuum beside each face. The film's own edges are its last filled and first empty levels, wherever in the film they lie. The crystal's edges are those of the bulk, placed by the mean potential at the middle layers' cations, so they leave out surface states and confinement.", "the_film's_own_edges": {"r²SCAN+rVV10": {"top": {"ionisation_energy": 6.79, "electron_affinity": 2.86}, "bottom": {"ionisation_energy": 7.02, "electron_affinity": 3.09}, "gap": 3.93}, "one-shot HSE06": {"top": {"ionisation_energy": 7.53, "electron_affinity": 2.4}, "bottom": {"ionisation_energy": 7.77, "electron_affinity": 2.64}, "gap": 5.13}}, "the_crystal's_edges": {"r²SCAN+rVV10": {"top": {"ionisation_energy": 7.14, "electron_affinity": 2.75}, "bottom": {"ionisation_energy": 7.37, "electron_affinity": 2.98}, "gap": 4.39}, "one-shot HSE06": {"top": {"ionisation_energy": 7.88, "electron_affinity": 2.27}, "bottom": {"ionisation_energy": 8.11, "electron_affinity": 2.51}, "gap": 5.61}}, "change_in_the_crystal's_ionisation_energy_from_the_bare_film_as_the_faces'_mean": {"r²SCAN+rVV10": -0.18, "one-shot HSE06": -0.17, "methods_agree_on_the_sign": "yes"}}, "r²SCAN+rVV10_structure": {"about": "Coordinations are Hoppe's effective ones, with their weighted bond lengths. An anion's charge is Bader's, with its hydrogens'. A face's anions are those down to 1.2 Å under its outer layer of cations.", "space_group_within_0.05_A": "P1", "its_cut_leaves_two_like_faces": false, "the_crystal": {"coordination": 6.8, "bond_A": 2.148, "bader_charge_e": 2.68, "anions": ["8 O on 3 cations at 2.12 Å, -1.33 e", "8 O on 4 cations at 2.19 Å, -1.35 e"]}, "layers_of_cations_from_the_top": {"coordination": [5.5, 6.7, 6.8, 5.4], "bond_A": [2.113, 2.148, 2.15, 2.109], "bader_charge_e": [2.64, 2.68, 2.67, 2.64]}, "spacings_between_them_A": [2.962, 2.967, 2.947], "their_changes_from_the_crystal's_percent": [-0.1, 0.0, -0.6], "each_face's_anions_and_any_foreign_ones_inside": {"top": ["4 O on 2 cations at 2.03 Å, -1.29 e", "7 O on 3 cations at 2.16 Å, -1.34 e", "4 O on 4 cations at 2.19 Å, -1.35 e"], "bottom": ["5 O on 2 cations at 2.01 Å, -1.27 e", "7 O on 3 cations at 2.16 Å, -1.34 e", "4 O on 4 cations at 2.22 Å, -1.36 e"]}, "cell_A": [[7.175, 0.0, 0.0], [7.143, 12.756, 0.0], [0.0, 0.0, 25.1]], "fractional_positions": {"O": "0.9185 0.4702 0.7215; 0.3940 0.8248 0.7127; 0.4491 0.5140 0.7070; 0.9682 0.7780 0.7062; 0.4509 0.0114 0.7047; 0.4303 0.2897 0.7047; 0.8674 0.0914 0.7039; 0.9202 0.2697 0.6982; 0.8056 0.6648 0.6833; 0.3288 0.6830 0.6537; 0.2957 0.1842 0.6528; 0.7967 0.9401 0.6450; 0.2068 0.4663 0.6425; 0.1864 0.9682 0.6378; 0.7769 0.4363 0.6369; 0.5953 0.8175 0.6078; 0.5965 0.3143 0.6051; 0.0627 0.6608 0.5957; 0.0446 0.1586 0.5954; 0.6339 0.1195 0.5925; 0.6467 0.6130 0.5902; 0.1254 0.3401 0.5866; 0.1289 0.8356 0.5854; 0.4617 0.0113 0.5689; 0.4615 0.5088 0.5617; 0.9924 0.5203 0.5356; 0.9782 0.0224 0.5351; 0.4548 0.7710 0.5249; 0.4454 0.2717 0.5229; 0.8189 0.8183 0.5216; 0.8342 0.3161 0.5186; 0.2328 0.1560 0.4902; 0.2484 0.6570 0.4874; 0.3156 0.9568 0.4786; 0.6964 0.0105 0.4769; 0.7083 0.5161 0.4760; 0.3110 0.4537 0.4707; 0.7964 0.6798 0.4674; 0.0980 0.8539 0.4642; 0.7862 0.1796 0.4636; 0.1157 0.3563 0.4464; 0.6506 0.3641 0.4162; 0.6394 0.8590 0.4119; 0.4466 0.1685 0.4069; 0.1214 0.6070 0.4029; 0.1115 0.1104 0.4020; 0.4806 0.6751 0.3988; 0.2293 0.9089 0.3885; 0.8357 0.0243 0.3684; 0.9020 0.5075 0.3664; 0.9956 0.7927 0.3629; 0.9803 0.2914 0.3590; 0.4180 0.3185 0.3542; 0.4825 0.5211 0.3507; 0.4647 0.0235 0.3434; 0.4537 0.8053 0.3099; 0.8316 0.6863 0.3081; 0.7816 0.2046 0.3076; 0.2850 0.2092 0.2903; 0.3050 0.6831 0.2868; 0.2043 0.4785 0.2854; 0.1285 0.0094 0.2843; 0.8126 0.4196 0.2801; 0.8383 0.9036 0.2785", "Zr": "0.6361 0.8425 0.6833; 0.5998 0.3576 0.6809; 0.6625 0.5723 0.6782; 0.6116 0.0903 0.6748; 0.1199 0.1059 0.6747; 0.1099 0.3514 0.6746; 0.1299 0.6163 0.6740; 0.1400 0.8439 0.6701; 0.3078 0.1790 0.5648; 0.3269 0.6762 0.5635; 0.3099 0.4215 0.5622; 0.3064 0.9253 0.5615; 0.7988 0.9482 0.5570; 0.8024 0.4480 0.5552; 0.7910 0.6922 0.5527; 0.7864 0.1912 0.5495; 0.9812 0.5208 0.4438; 0.4374 0.8014 0.4432; 0.9698 0.7625 0.4430; 0.9817 0.2593 0.4423; 0.9808 0.0112 0.4418; 0.4576 0.2951 0.4408; 0.4533 0.5351 0.4341; 0.4485 0.0290 0.4316; 0.5722 0.1483 0.3324; 0.6701 0.3609 0.3305; 0.6888 0.8550 0.3252; 0.5888 0.6440 0.3230; 0.1308 0.1264 0.3203; 0.1523 0.6132 0.3196; 0.1124 0.8880 0.3170; 0.0942 0.3840 0.3131"}}, "run_times": ["a crystal's r²SCAN+rVV10 relaxation in VASP, with steps from PET-MAD, 10 runs (12 to 24 atoms): 274 to 1,537 s each on 16 vCPUs (AMD EPYC, Intel Xeon).", "a search of the faces with the learned potential PET-MAD, 5 runs (48 to 96 atoms): 250 to 1,104 s each on 16 vCPUs (AMD EPYC, Intel Xeon).", "a film's r²SCAN+rVV10 relaxation in VASP, with steps from PET-MAD, 9 runs (48 to 96 atoms): 377 to 3,128 s each on 16 vCPUs (AMD EPYC, Intel Xeon).", "relaxations with the learned potential PET-MAD, 3 runs (48 to 96 atoms): 43 to 90 s each on 8 vCPUs (AMD EPYC).", "a film's single points in VASP, in r²SCAN+rVV10, r²SCAN, PBEsol and the LDA, with Bader's charges by critic2, 2 runs (48 to 96 atoms): 751 to 2,857 s each on 16 vCPUs (AMD EPYC).", "a film's one-shot HSE06 single point in VASP, after one in r²SCAN+rVV10 (96 atoms): 2,901 s on 32 vCPUs (AMD EPYC).", "a crystal's single points in VASP, in r²SCAN+rVV10, r²SCAN, PBEsol and the LDA, with Bader's charges by critic2, 2 runs (12 to 24 atoms): 209 to 554 s each on 8 vCPUs (AMD EPYC, Intel Xeon).", "a crystal's one-shot HSE06 single point in VASP, after one in r²SCAN+rVV10 (24 atoms): 256 s on 16 vCPUs (Intel Xeon).", "a crystal's single points in VASP, in r²SCAN+rVV10, r²SCAN, PBEsol and the LDA, with Bader's charges by critic2, 2 runs (12 atoms): 179 to 240 s each on 16 vCPUs (AMD EPYC).", "a crystal's one-shot HSE06 single point in VASP, after one in r²SCAN+rVV10, 3 runs (12 atoms): 171 to 297 s each on 8 vCPUs (AMD EPYC).", "a film's r²SCAN+rVV10 single point in VASP, as a triplet (48 atoms): 1,274 s on 16 vCPUs (AMD EPYC).", "a film's one-shot HSE06 single point in VASP, after one in r²SCAN+rVV10 (48 atoms): 959 s on 16 vCPUs (Intel Xeon).", "a film's HSE06 single point in VASP, after one in r²SCAN+rVV10 (48 atoms): 8,761 s on 32 vCPUs (AMD EPYC).", "a crystal's HSE06 single point in VASP, after one in r²SCAN+rVV10 (12 atoms): 880 s on 32 vCPUs (Intel Xeon).", "a crystal's r²SCAN+rVV10 relaxation in VASP, with steps from PET-MAD, 2 runs (12 atoms): 330 to 446 s each on 8 vCPUs (Intel Xeon)."]}